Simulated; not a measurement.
{"formula": "Y3Rh2Pd", "space_group": "P4/mmm", "property": "optical response and colour of a metal", "method": {"name": "r²SCAN", "program": "dft", "known_error": "In our tests on 21 metals, its reflectance near 633 nm missed the measured one by 4 percentage points in the median, but by 19 to 28 in copper, TiN and AuAl₂, and in an earlier test by 38 in VN."}, "notes": ["The spectrum is that of independent particles, without local fields or spin–orbit coupling. The free electrons' damping isn't calculated, but taken as 0.1 eV. The transitions between bands are smeared by 0.1 eV, and their lifetimes, which would smooth peaks and dips, are left out.", "A reflectance is a flat surface's at normal incidence, and the colour is that of its mirror reflection in daylight. They and ε are means over polarisations. The film is free-standing and has that mean ε, and the sunlight is AM1.5G. The sphere is far smaller than the wavelength, and a value for a range is a mean over photon energy.", "The lowest plasmon is taken as the first energy at which ε₁ rises through zero with an ε₂ under 2, or under 5 if that zero is sharp. The strongest peak of energy loss can lie far higher. Over 8 eV ε₁ often grazes zero, so the plasmon can be many eV wide, and another zero could have counted. Its energy hasn't been tested against measurement."], "values": {"unscreened_plasma_energy_of_free_electrons_eV": 4.86, "least_unscreened_plasma_energy_over_polarisations_eV": 4.43, "polarisation_of_plasmon_and_onset": "along c", "lowest_plasmon_eV": 11.26, "interband_onset_eV": null, "reflectance_percent": {"450 nm": 35, "550 nm": 45, "633 nm": 57, "650 nm": 58}, "permittivity_at_633_nm": {"ε1": -5.4, "ε2": 9.5}, "interband_ε2": {"0.5 eV": 73, "0.75 eV": 39, "1 eV": 26, "1.25 eV": 18, "1.5 eV": 14, "2 eV": 9.0, "3 eV": 8.5, "5 eV": 8.7}, "plasmonic_quality_−ε1/ε2_at_633_nm": 0.57, "colour_CIELAB": {"L*": 74, "a*": 6, "b*": 13, "C*": 15}, "sunlight_absorbed_by_an_opaque_piece_percent": 39, "daylight_through_a_10_nm_film_percent": 46, "width_of_hyperbolic_range_eV": 0.0, "absorption_of_a_small_sphere_in_water_um2_per_um3": {"400 to 700 nm": 26, "700 to 1350 nm": 6.3}, "mean_interband_ε2_from_800_to_2500_nm": 31}, "structure": {"cell": {"a": 3.42, "c": 10.473}, "sites": [["Y", "1a", 0, 0, 0], ["Y", "2g", 0, 0, 0.3273], ["Rh", "2h", 0.5, 0.5, 0.1659], ["Pd", "1d", 0.5, 0.5, 0.5]], "relaxed_in": "r²SCAN", "starting_structure": "a calculated one from the Alexandria database"}, "ground_state": {"method": "r²SCAN", "program": "dft", "energy_above_hull_meV_per_atom": 9, "magnetic_order": "none"}, "notes_on_the_results": {"notes": ["The free electrons' plasma energy is 4.86 eV (4.4 across c and 5.6 along c). The plasmon is given for light polarised along c, where the crystal conducts best. That polarisation's ε₁ first rises through zero at 2.54 eV, but with an ε₂ of 6.2 that is too damped to count as a plasmon. The lowest zero that is sharp, or has little loss, is the plasmon at 11.26 eV.", "Up to 8 eV, the mean ε₂ of the transitions between bands has a local peak of 11 at 4.5 eV. For light polarised along c, the ε₂ of the transitions between bands is already over 1 at 0.3 eV, the lowest energy that is looked at, so no onset is given. A clear window, in which it stays under 1 just above the plasmon, is looked for only where the plasmon lies under 5 eV.", "At 633 nm, depending on the polarisation, it reflects 55% across c and 60% along c, a contrast of 5 points.", "Between 0.5 and 5 eV, a small sphere of it in water absorbs with its most prominent peak at 2.32 eV, where its cross-section for each volume is 31 μm² per μm³ and ε is −2.5 + 6.6i for the polarisation that absorbs most. By 5 eV that cross-section has risen further, to 55. The sphere's plasmon needs ε₁ near −3.5 and a small ε₂.", "From 4.67 eV to 4.83 eV, ε₁ is negative for one polarisation and positive for another, and that is the widest of several such stretches. But to count as hyperbolic it has to be larger in size than ε₂ in both, and no such range is 0.05 eV wide. Within that stretch it comes nearest at 4.76 eV, where ε is −0.49 + 10i across c and 0.61 + 11i along c."]}, "run_times": {"this_property": ["r²SCAN single point with independent-particle optics (6 atoms, 486 k-points, 112 bands, k·p interpolation between the k-points): 63 s on 4 vCPUs (AMD EPYC)."]}}